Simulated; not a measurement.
{"formula": "MgSiAsP", "space_group": "Cc", "property": "piezoelectric response", "method": {"name": "r²SCAN, from the Berry phases and stresses of strained cells, the Born charges and the vibrations at Γ, at 0 K", "program": "dft", "known_error": "In our tests of r²SCAN on three crystals like wurtzite, d₃₃ was 2 to 20% from the measured one, and a soft crystal's coefficients, or those whose electrons' and atoms' parts largely cancel, can be much further off."}, "notes": ["The coefficients are the independent ones of one domain, in Voigt's notation, with x along a and y in the plane of a and b. e is for a held strain, and d for a free crystal.", "The remaining notes are on the crystal's structure and ground state.", "The gap in r²SCAN is typically 20 to 30% too narrow, by our tests."], "caution": "Some of these results are doubtful; see the notes after them.", "values": {"largest_longitudinal_e_C_per_m2": 0.21, "largest_longitudinal_d_pC_per_N": 2.4, "largest_shear_d_pC_per_N": 6.3, "size_of_hydrostatic_d_pC_per_N": 0.1, "largest_longitudinal_g_mV_m_per_N": 25.6, "largest_thickness_coupling_k2_percent": 0.3, "largest_shear_thickness_coupling_k2_percent": 1.0, "largest_clamped_film_e31f_C_per_m2": 0.25, "largest_harvesting_figure_GPa": 0.7, "e_C_per_m2": {"e11": 0.01, "e12": -0.04, "e13": 0.0, "e15": -0.12, "e24": 0.12, "e26": 0.02, "e31": -0.25, "e32": 0.25, "e33": 0.0, "e35": 0.03}, "d_pC_per_N": {"d11": 0.1, "d12": -0.5, "d13": 0.3, "d15": -2.3, "d24": 2.4, "d26": 0.8, "d31": -3.1, "d32": 3.2, "d33": -0.1, "d35": 0.6}, "elastic_constants_GPa": {"C11": 123, "C12": 43.9, "C13": 60.1, "C22": 123, "C23": 60.2, "C33": 82.3, "C44": 51.8, "C55": 51.9, "C66": 33.9, "C15": -0.1, "C25": -0.1, "C35": -1.2, "C46": -0.9}}, "structure": {"cell": {"a": 8.232, "b": 8.231, "c": 6.595, "beta": 127.79}, "sites": [["Mg", "4a", 0, 0.1316, 0], ["Si", "4a", 0.0119, 0.3803, 0.4997], ["As", "4a", 0.152, 0.1431, 0.7497], ["P", "4a", 0.1127, 0.3967, 0.2502]], "relaxed_in": "r²SCAN", "starting_structure": "a calculated one from the Open Quantum Materials Database"}, "ground_state": {"method": "r²SCAN", "program": "dft", "energy_above_hull_meV_per_atom": 2, "magnetic_order": "none"}, "notes_on_the_results": {"notes": ["The longitudinal e is largest in size along (x, y, z) = (−0.80, 0.00, 0.59), at −0.21 C/m². Of that, +0.59 comes from the electrons with the atoms held, and −0.80 from the atoms' shifts, to which the vibration at 470 cm⁻¹ (50% P and 50% Si, by kinetic energy) gives −0.42.", "A plate's most nearly longitudinal thickness vibration has a coupling k² of up to 0.3%, with the plate's normal along (x, y, z) = (−0.79, 0.00, 0.62). Along it, the static permittivity with the cell held is 10.5, and the stiffness against stretching is 137 GPa. A shear thickness vibration's k² is up to 1.0%, with the normal along (x, y, z) = (−0.50, 0.54, 0.68).", "In a film that its substrate holds in the plane, the transverse coefficient e₃₁,f, which is the charge on its faces for a stretch in the plane, is up to 0.25 C/m² in size, with the film's normal along (x, y, z) = (−0.05, 0.00, 1.00). The harvesting figure e₃₁,f²/ε is up to 0.7 GPa, with the normal along (x, y, z) = (−0.06, 0.00, 1.00), where the film's relative permittivity is 10.7.", "In size, the largest longitudinal d is 2.4 pC/N, along (x, y, z) = (−0.80, 0.00, 0.60). The largest voltage coefficient g of a plate with electrodes on its faces, which is d over the free crystal's permittivity, both along its normal, is 25.6 mV m/N, along (x, y, z) = (−0.80, 0.00, 0.59). The largest shear coefficient of any cut is 6.3 pC/N in size, with the field along (x, y, z) = (0.00, 0.00, 1.00), and the shear in the plane normal to the field. The hydrostatic coefficient, which is the polarisation that an equal pressure on all sides gives, is 0.1 pC/N in size.", "The electrons' and the atoms' parts largely cancel, so e and the figures that follow from it are rough."]}, "run_times": {"this_property": ["r²SCAN DFPT Γ-point phonons, permittivity and Born charges with their ground state (8 atoms, 80 k-points, 96-point k-mesh for the field's response in a reduced basis): 4.0 min on 16 vCPUs (Intel Xeon).", "r²SCAN single point with Berry-phase polarisation, 9 runs (8 atoms, 180 k-points): 48 to 74 s each on 4 vCPUs, summing to 9.0 min.", "Together these used 1.7 vCPU-hours."]}}